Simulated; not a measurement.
{"material": "amorphous Si₃₅Al₂₆Mg₂₃B₁₆ oxynitride with 47% N", "nominal_atomic_percent": {"Al": 11.49, "B": 7.07, "Mg": 10.16, "N": 26.23, "O": 29.58, "Si": 15.47}, "how_its_cells_were_made": "The learned potential PET-MAD-S 1.6 cooled 6 melts of about 100 atoms (starting temperature 3800 to 4200 K) at 100 to 120 K/ps, with its pressure corrected to DFT's, to 45% of their starting temperature, and then to 300 K in a few ps. VASP, in r²SCAN+rVV10 without spin, then relaxed each glass's atoms and volume at 0 K. Springs kept the hot anions from pairing. So fast a quench leaves more disorder than a real glass has, and the composition may really crystallise or unmix.", "caution": "Some of these results are doubtful; see the notes after them.", "cell": "Number 5 of 6. One cell's values scatter about the glass's.", "atoms_in_the_cell": {"Al": 12, "B": 7, "Mg": 10, "N": 25, "O": 29, "Si": 14}, "structure": {"method": "A learned potential's quench, last relaxed in r²SCAN+rVV10 by our DFT code.", "cubic_cell_side_angstrom": 10.503, "positions_angstrom": {"Al": [[3.99, 8.68, 5.02], [2.1, 5.65, 1.81], [8.71, 2.58, 6.42], [9.1, 8.87, 9.95], [0.24, 7.69, 2.15], [0.28, 1.53, 7.55], [3.11, 1.46, 8.67], [6.21, 1.64, 7.86], [1.14, 3.99, 6.08], [7.84, 7.54, 1.15], [4.97, 7.11, 9.77], [2.54, 0.96, 5.82]], "B": [[6.92, 3.76, 3.08], [5.8, 5.03, 5.08], [8.76, 5.96, 9.87], [0.76, 5.04, 3.57], [6.96, 8.43, 8.73], [4.03, 4.98, 0.25], [9.92, 0.5, 9.84]], "Mg": [[9.13, 3.25, 9.38], [7.45, 4.95, 7.3], [3.02, 2.98, 3.74], [6.95, 4.3, 0.21], [3.47, 3.89, 7.3], [2.11, 6.93, 7.57], [10.39, 9.48, 5.26], [2.47, 9.33, 0.04], [7.44, 8.11, 4.16], [5.57, 6.12, 2.34]], "N": [[8.77, 0.13, 10.49], [3.82, 1.81, 2.28], [8.18, 8.95, 8.01], [6.53, 7.97, 2.32], [0.13, 4.87, 4.8], [9.37, 0.82, 6.61], [5.28, 5.46, 0.29], [0.49, 8.6, 3.61], [4.34, 8.38, 0.66], [1.79, 10.35, 1.72], [8.3, 5.81, 0.87], [8.73, 6.42, 6.51], [6.06, 4.7, 3.82], [5.88, 7.68, 8.2], [3.27, 8.87, 3.41], [0.31, 8.39, 7.09], [0.19, 5.72, 2.36], [6.65, 0.48, 6.51], [6.2, 0.28, 1.33], [6.97, 8.44, 10.25], [1.83, 0.47, 7.55], [2.51, 2.76, 5.69], [9.38, 7.08, 9.26], [5.52, 5.4, 6.35], [2.73, 4.76, 0.32]], "O": [[8.08, 4.97, 9.17], [10.29, 1.66, 9.25], [4.02, 10.42, 5.71], [5.77, 0.89, 3.98], [8.26, 3.96, 2.74], [8.53, 6.24, 3.75], [2.01, 5.15, 7.0], [6.33, 2.76, 2.39], [0.14, 4.25, 10.07], [8.43, 9.25, 5.31], [0.24, 9.82, 9.48], [2.37, 8.55, 8.77], [8.23, 4.06, 5.52], [1.55, 0.19, 4.61], [3.95, 6.2, 8.48], [2.27, 3.0, 8.85], [4.53, 2.19, 7.87], [6.4, 0.64, 9.24], [1.89, 7.5, 1.32], [10.33, 3.17, 7.03], [9.43, 8.25, 1.17], [3.68, 6.36, 2.5], [3.2, 0.7, 10.23], [7.49, 2.88, 7.69], [7.64, 2.53, 0.06], [2.01, 4.55, 3.24], [5.75, 8.87, 4.96], [1.6, 2.45, 0.88], [3.73, 7.51, 6.28]], "Si": [[7.28, 0.94, 0.06], [9.34, 7.57, 7.58], [2.62, 1.21, 1.23], [8.13, 10.14, 6.65], [5.91, 9.07, 1.09], [1.57, 3.59, 10.22], [1.19, 9.42, 8.1], [4.86, 6.76, 7.21], [1.7, 9.7, 3.28], [9.1, 5.46, 5.2], [3.4, 7.91, 2.05], [9.02, 5.36, 2.35], [5.65, 10.49, 5.29], [5.43, 1.37, 2.45]]}}, "density": {"method": "The volume that VASP's r²SCAN+rVV10 gave after the learned potential's quench.", "known_error": "It was 4% from the measured density (root mean square) in 45 oxide glasses and dense films.", "g_per_cm3": 2.65}, "thermal_conductivity": {"method": "Calculated by the harmonic theory of Allen and Feldman, in r²SCAN+rVV10 without spin, by our plane-wave PAW DFT code. That relaxed the cell's atoms again at its volume, to 0.003 eV/Å, and found its force constants by perturbation theory, at 500 eV and Γ. They were interpolated to 4×4×4 wavevectors, with the long-ranged forces of the Born charges. A mode's diffusivity sums its couplings to the others by the heat flux, and we gave that sum's delta function a Gaussian's standard deviation of 1.7 meV, which is four spacings of the lower half of the modes. The modes have Bose–Einstein statistics, and the structure is frozen at every temperature. Anharmonicity, the long free paths of sound waves, any electrons' heat and a film's interfaces are left out.", "known_error": "It usually reads low, and it failed its check on films. For about 55 bulk oxide glasses at room temperature, it gave a median 0.8 of the measured value, and 0.65 to 1.1 for eight in ten. About a quarter of those were measured as diffusivities, which we multiplied by our own heat capacities. For 19 oxide and nitride films the median was 0.8 too, but that range was 0.5 to 1.6, and it predicted the changes between one laboratory's films no better than assuming none. In–Zn and In–Ga–Zn oxides read 0.45 to 0.75, and no oxide of Hf or Zr could be checked. Other temperatures are nearly unchecked, and the cold values can be much lower still, as Si₃N₄'s was at 100 K.", "at_300_k_w_per_m_k": 1.09, "along_x_y_and_z_at_300_k_w_per_m_k": [1.05, 1.09, 1.14], "by_temperature_w_per_m_k": {"100 K": 0.457, "150 K": 0.695, "200 K": 0.871, "250 K": 0.999, "300 K": 1.09, "400 K": 1.21, "500 K": 1.29, "600 K": 1.33}}, "dielectric_response": {"method": "Perturbation theory in r²SCAN+rVV10 by our DFT code, on a shifted 2×2×2 mesh, with the ions' part from the harmonic modes at Γ. One soft mode can dominate that part in a cell.", "known_error": "These weren't themselves checked against measurements. In 356 oxide cells both constants were a median 2% above those of a method in VASP, whose static constant erred by about 25% against measured oxides. That one was 1.6 to 1.8 times too high for five of nine films with much La or Zr, and only 0.4 to 0.6 of the four highest measured constants, those of Nb₂O₅, SrTa₂O₆, LaLuO₃ and a bismuth borate.", "electronic_dielectric_constant": 3.1, "static_dielectric_constant": 7.32, "mean_born_charges_e": {"Al": 2.6, "B": 2.03, "Mg": 2.01, "N": -2.19, "O": -1.88, "Si": 3.13}}, "notes_on_the_results": {"caution": ["In this cell, as last relaxed in r²SCAN+rVV10 by our DFT code, boron has only two neighbours within 2 Å at 2 of 7 sites. The learned potential's fast quench often leaves such atoms, which a real glass needn't have. In r²SCAN+rVV10, cells with them typically have a harmonic mode at 1,800 to 2,100 cm⁻¹, which cells without them lack."]}, "run_times": ["r²SCAN+rVV10 relaxation, perturbation theory with a field and Allen–Feldman sums in our DFT code (97 atoms): 384 s on 16 vCPUs (AMD EPYC)."]}